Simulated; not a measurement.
{"formula": "Sc2CuAg3", "space_group": "P4mm", "property": "relaxed structure and formation energy", "method": {"name": "r²SCAN", "program": "dft", "known_error": "On alloys and other crystals with few anions or none in our tests, it missed measured formation enthalpies by 0.05 eV per atom and volumes by 1.5% on average. Its competing phases and elements may have used any of our builds. Put on one zero, their energies agreed within 0.13 meV per atom in nine of ten, but about one magnetic run in fifty ended in another state."}, "notes": ["A learned potential took the relaxation's first steps, and DFT finished it. No distortion of lower symmetry was looked for, except any that an order of spins or orbitals brings, so the crystal may be unstable against one.", "The hull is built from a list of measured and predicted phases of these elements, in the same method. Most of those were relaxed by a learned potential and then loosely by DFT, which in a few left the potential's cell as it was.", "In our tests the cohesive energies of 22 transition metals missed by 0.4 eV per atom on average, and a compound carries its elements' errors in proportion.", "The states at the Fermi level are averaged over about 0.1 eV.", "A label such as Sc1 counts that element's sites, in the structure's order.", "The formation energy is relative to hcp Sc (ferromagnetic in r²SCAN, unlike the real metal; the moments lower that metal by about 40 meV per Sc atom), fcc Cu and fcc Ag.", "Our list of phases has no other structure of this formula, so none was compared."], "structure": {"cell": {"a": 3.468, "c": 8.804}, "sites": [["Sc", "1a", 0, 0, 0], ["Sc", "1b", 0.5, 0.5, 0.4837], ["Cu", "1a", 0, 0, 0.3285], ["Ag", "1a", 0, 0, 0.6549], ["Ag", "1b", 0.5, 0.5, 0.17], ["Ag", "1b", 0.5, 0.5, 0.827]], "relaxed_in": "r²SCAN", "before_relaxation": {"source": "a calculated one from the Open Quantum Materials Database", "space_group": "P4mm", "cell": {"a": 3.491, "c": 8.89}, "sites": [["Sc", "1a", 0, 0, 0], ["Sc", "1b", 0.5, 0.5, 0.484], ["Cu", "1a", 0, 0, 0.3277], ["Ag", "1a", 0, 0, 0.655], ["Ag", "1b", 0.5, 0.5, 0.1699], ["Ag", "1b", 0.5, 0.5, 0.8285]]}}, "values": {"formation_energy_eV_per_atom": -0.26, "energy_above_hull_meV_per_atom": 20, "cohesive_energy_eV_per_atom": 3.69, "band_gap_eV": 0.0, "states_at_fermi_level_per_eV_per_atom": 0.35, "unenhanced_sommerfeld_coefficient_mJ_per_K2_per_mol_of_atoms": 0.84, "density_g_per_cm3": 7.48, "volume_Å3_per_atom": 17.65, "magnetic_order": "none", "dimensions_of_bonding": 3, "is_polar": true, "nearest_neighbours_Å": {"Sc–Ag": 2.76, "Sc–Cu": 2.81, "Cu–Ag": 2.82, "Ag–Ag": 2.88}, "neighbours": {"Sc1": "9 Ag (4 at 2.87, 4 at 2.89 and 1 at 3.04 Å), 1 Cu at 2.89 Å and 4 Sc at 3.47 Å", "Sc2": "6 Ag (1 at 2.76, 4 at 2.88 and 1 at 3.02 Å), 4 Cu at 2.81 Å and 4 Sc at 3.47 Å", "Cu": "5 Sc (4 at 2.81 and 1 at 2.89 Å) and 5 Ag (4 at 2.82 and 1 at 2.87 Å)", "Ag1": "1 Cu at 2.87 Å, 5 Sc (4 at 2.88 and 1 at 3.04 Å) and 4 Ag at 2.88 Å", "Ag2": "5 Sc (1 at 2.76 and 4 at 2.87 Å), 4 Cu at 2.82 Å and 1 Ag at 3.02 Å", "Ag3": "5 Ag (4 at 2.88 and 1 at 3.02 Å) and 5 Sc (4 at 2.89 and 1 at 3.02 Å)"}, "shortest_distances_of_other_pairs_Å": {"Cu–Cu": 3.47}, "lowest_mixture_of_other_formulas": [{"formula": "ScAg2", "space_group": "I4/mmm", "share_of_atoms": 0.75, "formation_energy_eV_per_atom": -0.292, "structure_is_from": "the Materials Project"}, {"formula": "ScCu2", "space_group": "I4/mmm", "share_of_atoms": 0.25, "formation_energy_eV_per_atom": -0.245, "structure_is_from": "the Materials Project"}], "energy_above_that_mixture_meV_per_atom": 20}, "notes_on_the_results": {"notes": ["The relaxed crystal is itself among the listed phases, one from OQMD.", "No lower state came from starting with parallel spins."]}, "run_times": {"relaxation_and_ground_state": ["The learned potential PET-MAD, first guess at the structure, which DFT may not use (6 atoms): 14 s on 4 vCPUs (AMD EPYC).", "r²SCAN single point, 5 runs (6 atoms): from 9 s (294 k-points, light settings) to 19 s (784 k-points) on 4 vCPUs (AMD EPYC), summing to 76 s.", "r²SCAN relaxation (6 atoms, 384 k-points, 4 steps): 22 s on 4 vCPUs (AMD EPYC).", "r²SCAN single point with band energies (6 atoms, 384 k-points, bands at 205 k-points): 26 s on 4 vCPUs (AMD EPYC).", "Together these used 9.2 vCPU-minutes."]}}